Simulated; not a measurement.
{"material": "Zr₅Pb₃ on ZnO(0001)", "family": "contacts to zinc oxide and gallium oxide", "design": {"semiconductor": "ZnO", "face": "(0001)", "contact": "Zr5Pb3"}, "name": "Zr₅Pb₃ on ZnO(0001)", "semiconductor": "ZnO", "semiconductor_face": "(0001)", "contact": "Zr5Pb3", "contact_structure": "relaxed from COD 1522609", "contact_space_group": "P6_3/mcm", "spin": "none, so any magnetic order is left out", "terminating_element": null, "segregated_element": null, "method": "Periodic cells of alternating semiconductor and contact, each with two interfaces and its own orientation of the contact, which takes the strain. The learned potential PET-MAD chose each cell's endings and arrangement. Our DFT code then relaxed all but the semiconductor's middle in r²SCAN (PAW, 480 eV). A barrier joins r²SCAN's Fermi level to the bulk's HSE06 band edges through the electrostatic potential in that middle, with spin–orbit coupling in the valence edge. It is the named face's, and the interface energy is the mean of that face's and the opposite one's. The interface energy is against the bulk semiconductor and the strained contact, whose strain energy is the learned potential's, at the chemical potentials given, which are in the middle of any range that is left free, and against the pure element for any added atoms. That with no reservoir has each cell at the potentials that favour it least, of those that the two crystals allow. A relaxation has settled once its forces are under 0.12 eV/Å and the next step promises under 0.03 eV, or once they are under 0.35 eV/Å and two steps have gained under 0.03 eV.", "check_against_measurements": {"summary": "This method failed its comparison with measurements on such contacts. Against published electron barriers of 28 contacts on ZnO and β-Ga₂O₃, it was 0.57 eV off (root mean square), and 0.28 eV too low on average. The difference between two contacts was 0.75 eV off, which is worse than the 0.25 eV of predicting none, as it makes barriers vary with the metal far more than measured ones do. Compounds and interface energies are unchecked. That comparison came before the search was made to favour stoichiometric faces, and a rerun of most of its cases was still worse than predicting none. The calculated gaps of ZnO and β-Ga₂O₃ are only 2.50 and 4.19 eV, against a measured 3.35 (as quoted in Allen's thesis, University of Canterbury, 2008) and 4.88 (as quoted by Mock et al., Physical Review B 96, 245205, 2017), so hole barriers are probably too low. So these values are this method's, and aren't known to be a real contact's.", "properties": {}}, "notes": ["on this polar face the barrier is rough, as the potential's slope in the semiconductor's middle is followed in a straight line to the face", "every interface is clean and at 0 K; the search lets the outer 3 to 4 Å of each crystal mix, which for a reactive metal can take up most or all of the contact, as that may be only 11 Å thick", "the search is short and can miss the lowest arrangement, and the barriers have no image lowering or band bending", "the k-mesh is shifted to leave out the zone's centre, so states at a band's very edge aren't sampled; a negative barrier means that the Fermi level lies in the band, and its size is rough", "VASP supplied the band edges' small steps from the k-mesh to the true extrema, and the spin–orbit shift", "in choosing the cells, any more or less O than a stoichiometric face has was priced at whichever end of the semiconductor's range of chemical potentials favours it least", "the search could add or remove outer atoms, so the element that meets the contact needn't be the one that usually ends this face"], "caution": "Some of these results are doubtful; see the notes after them.", "electron_barrier_eV": -0.84, "hole_barrier_eV": 3.34, "hse06_band_gap_eV": 2.5, "interface_energy_J_per_m2": -2.52, "interface_energy_with_no_reservoir_J_per_m2": -1.05, "values_are": "means over the cells", "cells_without_a_result": 0, "barrier_standard_error_eV": 0.27, "barrier_standard_error_is": "from the 0.27 eV by which such a contact's cells usually scatter", "chemical_potentials_against_the_elements_eV": {"Zn": -1.64, "O": -1.64, "Zr": -0.31, "Pb": -0.51}, "cells": [{"contact_face": "(0001)", "contact_strains_percent": [-0.6, -0.6], "area_angstrom2": 63.6, "formula": "O62Pb15Zn56Zr31", "electron_barrier_eV": -0.84, "hole_barrier_eV": 3.34, "interface_energy_J_per_m2": -2.52, "rough_electron_barrier_at_the_opposite_face_eV": 0.33, "depth_of_the_deepest_atom_whose_bonding_differs_from_the_bulks_angstrom": 5.3, "k_mesh": [4, 4, 1], "largest_force_eV_per_angstrom": 0.101, "relaxation_settled": true, "thickest_mixed_layer_angstrom": 2.1, "contact_atoms": 46, "contact_atoms_over_3.6_angstrom_from_the_semiconductors": 26, "structure_from_the_learned_potential": {"lattice_angstrom": [[-1.619, 8.415, 0.0], [-6.478, -5.61, 0.0], [-0.7, 3.209, 39.644]], "species": ["Zr", "Zr", "Zr", "Zr", "Zr", "Pb", "Pb", "Pb", "Zn", "Zn", "Zr", "O", "Zr", "Zr", "Zr", "O", "O", "O", "O", "O", "O", "Zn", "Zn", "Zn", "Zn", "Zn", "O", "O", "O", "O", "O", "O", "O", "Zn", "Zn", "Zn", "Zn", "Zn", "Zn", "Zn", "O", "O", "O", "O", "O", "O", "O", "Zn", "Zn", "Zn", "Zn", "Zn", "Zn", "Zn", "O", "O", "O", "O", "O", "O", "O", "Zn", "Zn", "Zn", "Zn", "Zn", "Zn", "Zn", "O", "O", "O", "O", "O", "O", "O", "Zn", "Zn", "Zn", "Zn", "Zn", "Zn", "Zn", "O", "O", "O", "O", "O", "O", "O", "Zn", "Zn", "Zn", "Zn", "Zn", "Zn", "Zn", "O", "O", "O", "O", "O", "O", "O", "Zn", "Zn", "Zn", "Zn", "Zn", "Zn", "Zn", "Zn", "Zn", "Zn", "Zn", "Zn", "Zn", "O", "O", "O", "O", "Zn", "O", "O", "Zr", "Zr", "O", "O", "O", "O", "O", "O", "Zr", "Zr", "Zr", "O", "Zr", "Pb", "Pb", "Pb", "Zr", "Zr", "Zr", "Pb", "Pb", "Pb", "Zr", "Zr", "Zr", "Zr", "Zr", "Pb", "Pb", "Pb", "Zr", "Zr", "Zr", "Zr", "Zr", "Pb", "Pb", "Pb", "Zr", "Zr", "Zr"], "cartesian_positions_angstrom": [[-3.053, 3.667, -15.917], [-7.955, 2.622, -15.9], [-3.181, 0.248, -14.952], [-6.372, -0.475, -14.82], [-4.378, -3.11, -14.74], [-0.943, 2.242, -14.45], [-5.271, 2.292, -14.441], [-3.066, 6.212, -14.25], [-4.017, -1.054, -12.823], [-5.903, -2.537, -12.384], [-7.738, 2.825, -12.388], [-3.285, 3.422, -12.134], [-2.924, 1.472, -11.758], [-1.579, 4.715, -11.739], [-4.862, 4.714, -11.655], [-7.374, 1.02, -11.487], [-1.293, 0.283, -11.21], [-6.222, 3.389, -11.042], [-3.534, -1.801, -10.93], [-4.41, 0.878, -10.675], [-3.074, 5.272, -10.488], [-5.225, -1.037, -10.228], [-7.081, -3.032, -10.058], [-1.862, -1.247, -10.036], [-6.044, 1.691, -10.043], [-2.914, 3.673, -9.23], [-6.456, -3.702, -8.303], [-4.881, -0.95, -8.276], [-6.48, 1.808, -8.192], [-1.666, -0.897, -8.172], [-4.711, 4.587, -8.208], [-3.208, 2.03, -8.048], [-1.698, 4.596, -7.914], [-4.729, -2.858, -7.674], [-6.475, -5.58, -7.63], [-3.319, 0.111, -7.616], [-6.514, -0.088, -7.519], [-3.275, 5.69, -7.382], [-4.926, 2.803, -7.413], [-1.479, 2.703, -7.277], [-4.841, -2.81, -5.659], [-6.47, -0.012, -5.552], [-3.26, 0.012, -5.62], [-4.895, 2.803, -5.476], [0.002, 0.01, -5.639], [-1.59, 2.77, -5.377], [-3.249, 5.654, -5.449], [-6.395, -3.766, -4.889], [-1.62, 4.687, -4.891], [-4.848, -0.958, -4.925], [-6.523, 1.845, -4.9], [-1.632, -0.864, -4.908], [-3.27, 1.848, -4.889], [-4.875, 4.689, -4.891], [-6.478, -3.74, -2.929], [-1.619, 4.675, -2.929], [-4.858, -0.935, -2.929], [-6.478, 1.87, -2.929], [-1.619, -0.935, -2.929], [-3.239, 1.87, -2.929], [-4.858, 4.675, -2.929], [-4.858, -2.805, -2.296], [-6.478, 0.0, -2.296], [-3.239, 0.0, -2.296], [-4.858, 2.805, -2.296], [0.0, 0.0, -2.296], [-1.619, 2.805, -2.296], [-3.239, 5.61, -2.296], [-4.858, -2.805, -0.316], [-6.478, 0.0, -0.316], [-3.239, 0.0, -0.316], [-4.858, 2.805, -0.316], [0.0, 0.0, -0.316], [-1.619, 2.805, -0.316], [-3.239, 5.61, -0.316], [-6.478, -3.74, 0.316], [-1.619, 4.675, 0.316], [-4.858, -0.935, 0.316], [-6.478, 1.87, 0.316], [-1.619, -0.935, 0.316], [-3.239, 1.87, 0.316], [-4.858, 4.675, 0.316], [-6.478, -3.74, 2.296], [-1.619, 4.675, 2.296], [-4.858, -0.935, 2.296], [-6.478, 1.87, 2.296], [-1.619, -0.935, 2.296], [-3.239, 1.87, 2.296], [-4.858, 4.675, 2.296], [-4.858, -2.805, 2.929], [-6.478, 0.0, 2.929], [-3.239, 0.0, 2.929], [-4.858, 2.805, 2.929], [0.0, 0.0, 2.929], [-1.619, 2.805, 2.929], [-3.239, 5.61, 2.929], [-4.886, -2.792, 4.914], [-6.49, 0.004, 4.948], [-3.237, -0.028, 4.909], [-4.85, 2.78, 4.936], [0.024, 0.024, 4.933], [-1.614, 2.823, 4.959], [-3.251, 5.609, 4.977], [-6.454, -3.718, 5.624], [-1.616, 4.68, 5.522], [-4.851, -0.939, 5.54], [-6.476, 1.878, 5.646], [-1.624, -0.883, 5.579], [-3.216, 1.825, 5.486], [-4.918, 4.658, 5.461], [-0.21, -0.241, 7.645], [-6.304, 0.451, 7.719], [-3.556, 6.006, 7.563], [-4.889, 2.679, 7.683], [-1.269, 2.182, 7.794], [-3.167, -0.172, 8.2], [-5.001, 4.646, 7.526], [-3.163, 1.753, 7.549], [-4.911, -0.939, 7.574], [-1.721, 4.972, 7.807], [-5.214, -2.876, 8.044], [-5.442, 1.466, 9.49], [-5.337, -3.529, 9.956], [-1.791, 4.913, 9.846], [-6.863, 2.887, 10.11], [-1.782, 6.936, 10.077], [-3.268, -0.287, 10.304], [-6.359, -0.972, 10.536], [-5.433, 2.666, 11.742], [-2.154, 3.142, 10.823], [-3.591, 5.27, 10.848], [-4.948, 0.491, 11.191], [-6.718, -2.922, 11.454], [-3.378, 7.305, 11.44], [-6.685, -5.093, 11.559], [-3.667, 3.813, 12.405], [-4.278, -2.642, 13.251], [-7.492, 0.062, 13.326], [-2.765, 1.162, 13.479], [-7.092, 2.967, 13.389], [-7.005, -2.565, 14.63], [-3.587, 6.973, 14.628], [-0.435, 0.546, 16.238], [-4.718, -1.075, 16.168], [-2.781, 4.468, 16.099], [-5.733, 4.325, 16.193], [-6.888, 0.905, 16.381], [-3.474, 1.601, 16.417], [-2.102, -1.513, 17.66], [-7.016, -2.451, 17.664], [-4.39, -2.886, 19.104], [-2.19, 1.1, 19.217], [-1.442, 5.602, 19.191], [-7.336, 2.891, 19.164], [-4.98, 0.145, 19.278], [-3.802, 3.575, 19.109], [-2.155, -1.556, 20.65], [-6.955, -2.511, 20.658], [-0.478, 0.452, 22.146], [-4.733, -1.234, 22.182], [-2.783, 4.394, 22.062], [-5.758, 4.153, 22.062], [-6.907, 0.792, 22.229], [-3.41, 1.454, 22.225]]}, "structure_relaxed_in_r2scan": {"lattice_angstrom": [[-1.619, 8.415, 0.0], [-6.478, -5.61, 0.0], [-0.806, 3.199, 39.544]], "species": ["Zr", "Zr", "Zr", "Zr", "Zr", "Pb", "Pb", "Pb", "Zn", "Zn", "Zr", "O", "Zr", "Zr", "Zr", "O", "O", "O", "O", "O", "O", "Zn", "Zn", "Zn", "Zn", "Zn", "O", "O", "O", "O", "O", "O", "O", "Zn", "Zn", "Zn", "Zn", "Zn", "Zn", "Zn", "O", "O", "O", "O", "O", "O", "O", "Zn", "Zn", "Zn", "Zn", "Zn", "Zn", "Zn", "O", "O", "O", "O", "O", "O", "O", "Zn", "Zn", "Zn", "Zn", "Zn", "Zn", "Zn", "O", "O", "O", "O", "O", "O", "O", "Zn", "Zn", "Zn", "Zn", "Zn", "Zn", "Zn", "O", "O", "O", "O", "O", "O", "O", "Zn", "Zn", "Zn", "Zn", "Zn", "Zn", "Zn", "O", "O", "O", "O", "O", "O", "O", "Zn", "Zn", "Zn", "Zn", "Zn", "Zn", "Zn", "Zn", "Zn", "Zn", "Zn", "Zn", "Zn", "O", "O", "O", "O", "Zn", "O", "O", "Zr", "Zr", "O", "O", "O", "O", "O", "O", "Zr", "Zr", "Zr", "O", "Zr", "Pb", "Pb", "Pb", "Zr", "Zr", "Zr", "Pb", "Pb", "Pb", "Zr", "Zr", "Zr", "Zr", "Zr", "Pb", "Pb", "Pb", "Zr", "Zr", "Zr", "Zr", "Zr", "Pb", "Pb", "Pb", "Zr", "Zr", "Zr"], "cartesian_positions_angstrom": [[-3.035, 3.689, -15.894], [-7.925, 2.653, -15.859], [-3.078, 0.348, -14.852], [-6.233, -0.471, -14.814], [-4.297, -3.137, -14.705], [-0.884, 2.299, -14.42], [-5.255, 2.292, -14.439], [-3.05, 6.241, -14.236], [-3.914, -1.042, -12.783], [-5.794, -2.58, -12.364], [-7.74, 2.873, -12.318], [-3.232, 3.433, -12.085], [-2.874, 1.476, -11.689], [-1.483, 4.645, -11.658], [-4.795, 4.693, -11.498], [-7.341, 1.01, -11.557], [-1.237, 0.299, -11.074], [-6.175, 3.342, -11.02], [-3.5, -1.806, -10.868], [-4.361, 0.872, -10.63], [-2.995, 5.292, -10.451], [-5.198, -1.033, -10.212], [-6.935, -3.124, -10.12], [-1.819, -1.258, -9.989], [-6.068, 1.603, -10.075], [-2.571, 3.534, -9.311], [-6.437, -3.733, -8.284], [-4.874, -0.935, -8.239], [-6.46, 1.793, -8.204], [-1.652, -0.918, -8.119], [-4.785, 4.621, -8.226], [-3.167, 2.035, -8.023], [-1.686, 4.57, -7.838], [-4.75, -2.837, -7.653], [-6.447, -5.611, -7.628], [-3.3, 0.114, -7.621], [-6.511, -0.083, -7.513], [-3.304, 5.619, -7.425], [-4.889, 2.829, -7.484], [-1.436, 2.667, -7.234], [-4.85, -2.804, -5.629], [-6.468, -0.007, -5.532], [-3.258, 0.014, -5.605], [-4.89, 2.81, -5.51], [0.008, 0.003, -5.625], [-1.585, 2.764, -5.34], [-3.257, 5.643, -5.46], [-6.39, -3.777, -4.882], [-1.625, 4.691, -4.906], [-4.845, -0.95, -4.929], [-6.502, 1.854, -4.911], [-1.632, -0.88, -4.926], [-3.278, 1.855, -4.901], [-4.876, 4.684, -4.904], [-6.478, -3.74, -2.929], [-1.619, 4.675, -2.929], [-4.858, -0.935, -2.929], [-6.478, 1.87, -2.929], [-1.619, -0.935, -2.929], [-3.239, 1.87, -2.929], [-4.858, 4.675, -2.929], [-4.858, -2.805, -2.296], [-6.478, 0.0, -2.296], [-3.239, 0.0, -2.296], [-4.858, 2.805, -2.296], [0.0, 0.0, -2.296], [-1.619, 2.805, -2.296], [-3.239, 5.61, -2.296], [-4.858, -2.805, -0.316], [-6.478, 0.0, -0.316], [-3.239, 0.0, -0.316], [-4.858, 2.805, -0.316], [0.0, 0.0, -0.316], [-1.619, 2.805, -0.316], [-3.239, 5.61, -0.316], [-6.478, -3.74, 0.316], [-1.619, 4.675, 0.316], [-4.858, -0.935, 0.316], [-6.478, 1.87, 0.316], [-1.619, -0.935, 0.316], [-3.239, 1.87, 0.316], [-4.858, 4.675, 0.316], [-6.478, -3.74, 2.296], [-1.619, 4.675, 2.296], [-4.858, -0.935, 2.296], [-6.478, 1.87, 2.296], [-1.619, -0.935, 2.296], [-3.239, 1.87, 2.296], [-4.858, 4.675, 2.296], [-4.858, -2.805, 2.929], [-6.478, 0.0, 2.929], [-3.239, 0.0, 2.929], [-4.858, 2.805, 2.929], [0.0, 0.0, 2.929], [-1.619, 2.805, 2.929], [-3.239, 5.61, 2.929], [-4.9, -2.803, 4.9], [-6.498, 0.001, 4.926], [-3.254, -0.013, 4.889], [-4.819, 2.781, 4.915], [0.045, 0.026, 4.91], [-1.582, 2.822, 4.936], [-3.241, 5.602, 4.96], [-6.466, -3.709, 5.799], [-1.602, 4.655, 5.602], [-4.866, -0.95, 5.548], [-6.465, 1.882, 5.647], [-1.607, -0.869, 5.449], [-3.161, 1.842, 5.518], [-4.93, 4.66, 5.449], [-0.388, -0.095, 7.669], [-6.308, 0.483, 7.72], [-3.553, 6.1, 7.45], [-4.861, 2.665, 7.614], [-1.245, 2.184, 8.22], [-3.213, -0.141, 8.213], [-4.91, 4.643, 7.507], [-3.149, 1.733, 7.533], [-4.923, -0.948, 7.557], [-1.762, 5.118, 7.662], [-5.175, -2.902, 8.012], [-5.516, 1.382, 9.462], [-5.216, -3.666, 9.885], [-1.921, 4.683, 9.686], [-6.982, 2.756, 10.007], [-1.809, 6.713, 10.07], [-3.377, -0.367, 10.305], [-6.485, -1.022, 10.463], [-5.553, 2.48, 11.771], [-2.313, 3.091, 10.966], [-3.703, 5.145, 10.756], [-5.082, 0.367, 11.2], [-6.787, -3.031, 11.187], [-3.463, 7.144, 11.302], [-6.781, -5.2, 11.437], [-3.86, 3.669, 12.295], [-4.387, -2.743, 13.181], [-7.602, 0.033, 13.347], [-2.747, 1.094, 13.44], [-7.382, 2.978, 13.343], [-7.101, -2.577, 14.574], [-3.689, 6.886, 14.573], [-0.534, 0.509, 16.231], [-4.815, -1.085, 16.098], [-2.897, 4.414, 16.108], [-5.837, 4.317, 16.113], [-6.998, 0.862, 16.304], [-3.574, 1.558, 16.385], [-2.213, -1.547, 17.636], [-7.104, -2.471, 17.628], [-4.485, -2.928, 19.063], [-2.267, 1.076, 19.172], [-1.533, 5.59, 19.142], [-7.412, 2.853, 19.151], [-5.067, 0.122, 19.2], [-3.877, 3.554, 19.106], [-2.245, -1.572, 20.609], [-7.058, -2.51, 20.604], [-0.554, 0.458, 22.099], [-4.834, -1.205, 22.097], [-2.898, 4.36, 21.999], [-5.858, 4.205, 22.008], [-7.075, 0.727, 22.165], [-3.524, 1.456, 22.144]]}}], "notes_on_the_results": {"notes": ["in cell 1 one or more of the contact's atoms have at least four O neighbours, as in their oxide, which the mixed layer's thickness can miss; the barrier is that of this reacted interface", "in cell 1 the two interfaces together hold much more O than the semiconductor's formula gives, as the search could add and remove atoms; a real contact with less O to draw on could have another barrier", "at electron barriers under 0.37 eV the Fermi level is inside r²SCAN's own conduction band, whose electrons may hold the barrier up", "in its cell the two crystals have mixed, so the interface isn't abrupt: the barrier there is that of the mixed layer found, and not of the contact's own crystal and face, and the interface energy includes the heat of that reaction, as far as this thin cell and short search let it go", "the search could add or remove atoms at the chemical potentials given, as if from a reservoir, and the interface energy includes what that gained; had the two crystals been their only source, with pure elements left over, the same cells would give −1.05 J/m², or less if those elements reacted in turn"]}, "run_times": ["structure search with the learned potential PET-MAD (164 atoms): 871 s on 16 vCPUs (AMD EPYC).", "r²SCAN relaxation in our DFT code (164 atoms): 471 s on 16 vCPUs (Intel Xeon).", "r²SCAN single point in our DFT code (164 atoms): 1,034 s on 16 vCPUs (Intel Xeon)."]}